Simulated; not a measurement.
{"formula": "BiNiAtO6", "space_group": "P-31c", "property": "band gap", "method": {"name": "HSE06, without phonons or spin–orbit coupling, but for the values that name the coupling", "program": "dft", "known_error": "In our tests on 44 magnetic insulators of 3d metals, HSE06 missed the measured gap, mostly an edge of absorption, by 0.7 eV on average, and was usually too wide."}, "notes": ["Whether the gap is direct is judged in the zone of the magnetic cell, which is twice as large as the crystal's primitive cell and folds its bands.", "HSE06 can hold up moments and open a false gap in a compound that is really a metal, as many with one d electron or a mixed valence are.", "That is with the moments along c, and is only an estimate, since a magnet's band edges may be other states in the two methods.", "The remaining notes are on the crystal's structure and ground state.", "Nearly all the compounds of At from which the hull is built are copies of like elements' compounds, so a missing competing phase is likelier than usual.", "Spin–orbit coupling, left out unless a result names it, is strong in At. In our r²SCAN tests it raised four astatides' formation energies by 0.2 eV per At atom, lowered KAtF₄'s by as much, and narrowed the astatides' gaps by up to 0.9 eV.", "r²SCAN+U can choose the wrong magnetic order, or give one to a crystal that really has none."], "caution": "The crystal's structure or ground state is in some doubt; see the notes after the results.", "values": {"band_gap_eV": 1.19, "gap_type": "indirect", "least_direct_gap_eV": 1.39, "band_gap_with_spin_orbit_eV": 1.17, "sizes_of_the_largest_moments_within_atomic_spheres_μB": {"Ni": 1.71}}, "structure": {"cell": {"a": 5.309, "c": 9.983}, "sites": [["Bi", "2b", 0, 0, 0], ["Ni", "2c", "1/3", "2/3", 0.25], ["At", "2d", "2/3", "1/3", 0.25], ["O", "12i", 0.0062, 0.3645, 0.6384]], "relaxed_in": "r²SCAN+U (U = 2.4 eV on Ni)", "starting_structure": "a guess, made by putting other elements into another crystal's structure, with its cell estimated from like compounds, by learned potentials and a fit to DFT's volumes"}, "ground_state": {"method": "r²SCAN+U", "program": "dft", "energy_above_hull_meV_per_atom": 83, "band_gap_eV": 0.54, "band_gap_with_spin_orbit_eV": 0.52, "magnetic_order": "antiferromagnetic"}, "notes_on_the_results": {"notes": ["The gap with spin–orbit coupling is HSE06's, less the 0.02 eV that the coupling takes from the gap in r²SCAN+U on this structure.", "The coupling changes the ground state's gap by at most a third, and on average narrows its direct gaps by under a third of the least one, so the bands are taken not to be inverted by it.", "The remaining notes are on the crystal's structure and ground state.", "The ground state's band edges weren't searched for again with spin–orbit coupling, so its gap with that may be too wide."]}, "run_times": {"this_property": ["HSE06 single point with band energies (36 atoms, 16 k-points, bands at 9 k-points, spin-polarised): 3.2 min on 32 vCPUs (Intel Xeon)."]}}